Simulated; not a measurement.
{"title": "The residual resistivity of Ru2Al3 (Os2Al3 type) with a long-range order of 0.75", "composition, at.%": {"Al": 60.0, "Ru": 40.0}, "the perfect crystal": "Ru2Al3 (Os2Al3 type), I4/mmm (139)", "series": ["The residual resistivity of Ru2Al3 (Os2Al3 type) as it loses its order", "The residual resistivity of aluminides with a long-range order of about 0.75"], "method": "The Kubo–Greenwood formula, summed by our own script on the levels and velocities of plane-wave PAW DFT in VASP 6.6.1, in PBEsol, r²SCAN and LDA, all on structures that PBEsol relaxed at 400 eV on 2×2×2 k-points. Each method has one self-consistent run on each cell, on 8 other inequivalent k-points, at 400 eV, with a Gaussian smearing of 0.1 eV and the PBE PAW datasets Al and Ru. The moments are collinear and began parallel, but were free to turn over, and no other magnetic order was tried. Each spin's resistivity is fitted alone, and the two are combined in parallel, as if no spin flipped. PBEsol comes first, since r²SCAN tends to overestimate metals' moments. Since weak moments are easily lost, each run's charge first settled without spin, and moments of 1.2 μB on each Ru then had 20 steps of plain mixing, before Pulay's. The atoms' relaxation had no spin. The perfect crystal was run without spin. A periodic cell conducts perfectly by itself, so each one's conductivity, as a mean over directions, was summed with an added scattering rate η of 0.1 to 0.5 eV (a Lorentzian's half width), and fitted to 1/(ρ + aη) + cη. The result is the cells' mean ρ, and the extrapolation is our own. The atoms are at rest, so it leaves out phonons, as well as grain boundaries, surfaces, spin–orbit coupling and localisation beyond the cell.", "structures found by": "Three supercells of different shapes each had 120 Al and 80 Ru sites. In each, 12 random atoms of each element swapped places. The long-range order is 1 less the shares of each element's sites that hold the other, so that 0 is random. Each cell was shaken and relaxed on the learned potential PET-MAD, and PBEsol then relaxed its atoms and its cell. The disorder is frozen in, and wasn't annealed. We didn't calculate whether the crystal would hold so much, or would hold it in this form, so a real film may instead have other defects, clusters or a second phase.", "our tests": "We compared about 680 of our results with about 3 defects for each 100 sites, in PBEsol, with the dilute limit by another method and program, which they needn't match exactly. In hosts with ample carriers, about 530 defects with no spin gave a median of 0.99 times that limit, with four fifths between 0.78 and 1.22 times, and all between 0.3 and 2.5. Another 70 weak scatterers, whose limit is under 5 µΩ·cm, gave 0.8 to 2.3 times, and 34 that were run with spin 0.2 to 1.9. In semimetals and other hosts with few carriers, 46 gave 0.1 to 3.3 times. That leaves out the cases that we call unresolved and ten whose guests lay in another place, and no larger amount was compared. The functionals share these errors, so their spread is no bound on them.", "lab check": "This method narrowly passed its lab check on crystals. r²SCAN (or PBEsol, for three with moments) was off by a factor of 1.32 on average, where our limit for passing is 1.35, against the measured residual resistivities of 21 crystals with 2 to 26% of vacancies or solutes. It gave 0.6 to 1.3 times the measured value, but 3.5 times for one nitride whose perfect crystal is unstable. It put in the right order all ten pairs that differ only in amount, and whose measured values differ by over 20%. None had interstitials or exchanged atoms, and none was of NiAl, TiN, Ru, Mo, Rh or Ir.", "doubts": ["Its moments began parallel, and its electrons' spins never flip. Unaligned moments or spin–orbit coupling could raise the value. r²SCAN tends to overestimate metals' moments.", "Some of these results are doubtful; see the notes after them."], "results": {"PBEsol": {"the residual resistivity, in µΩ·cm": 291, "the same from each cell alone, µΩ·cm": [324, 287, 263], "the same from η of 0.2 to 0.6 eV, µΩ·cm": 288, "the same for each spin alone, along the starting moments and against them, as a mean over the cells with spin, µΩ·cm": [590, 580], "the same for the perfect crystal, which should give zero, µΩ·cm": 1.5, "states at the Fermi level, per eV and atom": 0.41, "the perfect crystal's states there": 0.26, "energy over the perfect crystal, eV per atom": 0.178, "mean and largest size of an atom's moment, μB": [0.01, 1.07], "each cell's net moment and the sum of its atoms' moments' sizes, μB": [[1.4, 1.4], [3.7, 3.8], [1.1, 1.3]]}, "r²SCAN": {"the residual resistivity, in µΩ·cm": 324, "the same from each cell alone, µΩ·cm": [360, 324, 289], "the same from η of 0.2 to 0.6 eV, µΩ·cm": 318, "the same for each spin alone, along the starting moments and against them, as a mean over the cells with spin, µΩ·cm": [640, 660], "the same for the perfect crystal, which should give zero, µΩ·cm": 1.3, "states at the Fermi level, per eV and atom": 0.34, "the perfect crystal's states there": 0.24, "energy over the perfect crystal, eV per atom": 0.192, "mean and largest size of an atom's moment, μB": [0.03, 1.59], "each cell's net moment and the sum of its atoms' moments' sizes, μB": [[5.6, 6.1], [7.1, 7.7], [3.6, 6.1]]}, "LDA": {"the residual resistivity, in µΩ·cm": 287, "the same from each cell alone, µΩ·cm": [319, 279, 261], "the same from η of 0.2 to 0.6 eV, µΩ·cm": 284, "the same for each spin alone, along the starting moments and against them, as a mean over the cells with spin, µΩ·cm": [580, 570], "the same for the perfect crystal, which should give zero, µΩ·cm": 1.5, "states at the Fermi level, per eV and atom": 0.42, "the perfect crystal's states there": 0.26, "energy over the perfect crystal, eV per atom": 0.182, "mean and largest size of an atom's moment, μB": [0.01, 0.87], "each cell's net moment and the sum of its atoms' moments' sizes, μB": [[1.1, 1.1], [1.8, 2.7], [0.2, 0.3]]}}, "the methods' range, as % of their mean": 12, "the relaxed cells, in PBEsol": {"density, g/cm³": 6.84, "the perfect crystal's density, g/cm³": 6.97, "swelling over the perfect crystal with as many sites, % by volume (unsure by 0.5 points or more)": 2.0, "the largest principal strain of any cell against the perfect crystal, at equal volumes, % (unsure by up to 2 points)": 2.4, "rms move of the atoms from their sites, Å": 0.18, "shortest and typical distance from an atom of the first element to the nearest of the second, Å": {"Ru–Ru": [2.52, 2.76], "Ru–Al": [2.4, 2.49], "Al–Al": [2.55, 2.66]}}, "the first cell": {"vectors, Å": [[12.346, -6.132, 0.006], [-6.175, -12.269, 0.021], [0.004, 0.023, -14.502]], "atoms, Å": [["Al", 4.69, -16.81, -7.31], ["Al", 4.59, -16.91, -10.05], ["Al", 4.61, -17.02, -4.48], ["Al", 4.63, -16.85, -1.23], ["Al", -1.47, -13.71, -7.18], ["Al", -1.64, -13.76, -9.91], ["Al", -1.52, -13.75, -4.37], ["Al", 1.57, -13.92, -7.19], ["Al", 1.39, -13.7, -9.97], ["Al", 1.58, -13.85, -4.42], ["Al", 1.37, -13.59, -13.13], ["Al", 2.98, -15.27, -14.44], ["Al", 3.11, -15.34, -2.81], ["Al", 3.07, -15.29, -11.68], ["Al", 4.75, -13.94, -7.17], ["Al", 4.68, -13.8, -10.16], ["Al", 4.6, -13.77, -4.43], ["Al", 6.31, -15.21, -14.43], ["Al", 6.09, -15.29, -2.79], ["Al", 6.12, -15.42, -11.74], ["Al", 7.57, -13.89, -7.12], ["Al", 7.58, -13.85, -10.23], ["Al", 7.67, -13.81, -4.35], ["Al", -4.79, -10.59, -7.3], ["Al", -4.51, -10.78, -10.06], ["Al", -4.76, -10.68, -4.27], ["Al", -3.09, -12.28, 0.0], ["Al", -3.14, -12.28, -2.75], ["Al", -3.26, -12.12, -5.79], ["Al", -1.65, -10.42, -7.26], ["Al", -1.74, -10.71, -9.96], ["Al", -1.54, -10.64, -4.31], ["Al", -0.07, -12.08, -0.15], ["Al", 0.05, -12.24, -2.8], ["Al", -0.18, -12.04, -11.58], ["Al", 0.13, -12.09, -5.81], ["Al", 1.72, -10.6, -7.18], ["Al", 1.73, -10.77, -10.07], ["Al", 1.67, -10.63, -4.32], ["Al", 3.14, -12.2, -0.1], ["Al", 3.1, -12.3, -2.79], ["Al", 3.18, -12.17, -11.79], ["Al", 3.22, -12.36, -8.55], ["Al", 4.63, -10.7, -7.09], ["Al", 4.64, -10.74, -4.39], ["Al", 6.21, -12.26, -0.01], ["Al", 6.16, -12.27, -2.8], ["Al", 6.04, -12.14, -11.69], ["Al", 7.81, -10.88, -10.11], ["Al", 7.77, -10.72, -4.42], ["Al", -3.11, -9.17, -0.01], ["Al", -3.11, -9.16, -2.78], ["Al", -3.05, -9.2, -11.74], ["Al", -1.45, -7.75, -10.13], ["Al", -1.55, -7.69, -4.44], ["Al", 0.04, -9.14, -14.47], ["Al", 0.01, -9.15, -2.76], ["Al", 0.2, -9.1, -8.69], ["Al", 1.6, -7.48, -7.13], ["Al", 1.64, -7.56, -10.24], ["Al", 1.53, -7.64, -4.37], ["Al", 3.05, -9.17, -0.05], ["Al", 3.15, -9.13, -2.8], ["Al", 3.15, -9.17, -11.75], ["Al", 4.68, -7.64, -4.47], ["Al", 6.18, -9.24, -0.03], ["Al", 6.19, -9.2, -2.81], ["Al", 6.0, -9.27, -11.72], ["Al", 6.16, -9.46, -8.71], ["Al", 7.57, -7.7, -7.36], ["Al", 7.59, -7.58, -10.12], ["Al", 7.82, -7.75, -4.37], ["Al", 9.12, -9.25, -14.44], ["Al", 9.37, -9.1, -2.68], ["Al", 9.16, -9.15, -11.59], ["Al", 10.92, -7.76, -7.32], ["Al", 10.84, -7.61, -10.04], ["Al", 10.93, -7.73, -13.04], ["Al", 9.25, -12.25, -14.47], ["Al", -3.06, -6.13, -2.79], ["Al", -3.01, -6.13, -11.77], ["Al", -3.14, -6.38, -8.66], ["Al", -1.57, -4.57, -10.06], ["Al", -1.61, -4.55, -4.48], ["Al", 0.04, -6.1, -14.47], ["Al", -0.09, -6.13, -2.77], ["Al", 0.02, -6.07, -11.68], ["Al", 1.39, -4.65, -7.27], ["Al", 1.81, -4.56, -10.12], ["Al", 1.41, -4.61, -4.31], ["Al", 3.05, -6.13, -0.04], ["Al", 3.09, -6.15, -2.84], ["Al", 4.65, -4.89, -7.14], ["Al", 4.75, -4.7, -4.33], ["Al", 6.14, -6.13, -0.01], ["Al", 6.25, -6.21, -2.8], ["Al", 5.99, -6.04, -11.59], ["Al", 7.79, -4.56, -7.24], ["Al", 7.79, -4.59, -10.14], ["Al", 7.72, -4.57, -4.38], ["Al", 8.98, -6.16, -14.4], ["Al", 9.27, -6.22, -2.64], ["Al", 9.23, -6.15, -11.71], ["Al", 9.23, -6.27, -5.98], ["Al", 0.17, -3.2, -0.02], ["Al", -0.2, -2.97, -2.78], ["Al", 0.16, -3.12, -11.58], ["Al", 1.36, -1.6, -7.31], ["Al", 1.7, -1.47, -10.01], ["Al", 1.4, -1.63, -4.36], ["Al", 3.09, -3.06, -2.74], ["Al", 3.23, -2.87, -11.89], ["Al", 3.11, -3.21, -5.81], ["Al", 6.13, -3.16, -0.12], ["Al", 0.0, -15.31, -2.81], ["Al", 6.1, -3.05, -11.77], ["Al", 6.05, -3.26, -8.59], ["Al", -5.94, -12.23, -14.46], ["Al", 12.24, -6.23, -2.77], ["Al", -6.06, -12.21, -11.61], ["Ru", 4.6, -16.95, -13.09], ["Ru", -1.33, -13.68, -13.18], ["Ru", -1.53, -13.77, -1.58], ["Ru", 1.55, -13.8, -1.48], ["Ru", 3.1, -15.39, -5.7], ["Ru", 3.06, -15.23, -8.82], ["Ru", 4.59, -13.81, -12.99], ["Ru", 4.61, -13.85, -1.48], ["Ru", 6.13, -15.39, -5.64], ["Ru", 6.12, -15.35, -8.86], ["Ru", 7.69, -13.75, -12.9], ["Ru", 7.69, -13.8, -1.53], ["Ru", -4.61, -10.73, -13.01], ["Ru", -4.72, -10.73, -1.58], ["Ru", -2.93, -12.33, -11.48], ["Ru", -3.09, -12.24, -8.4], ["Ru", -1.56, -10.68, -13.13], ["Ru", -1.57, -10.71, -1.6], ["Ru", -0.02, -12.04, -8.55], ["Ru", 1.54, -10.78, -13.07], ["Ru", 1.58, -10.72, -1.58], ["Ru", 3.04, -12.27, -5.77], ["Ru", 4.35, -10.73, -10.11], ["Ru", 4.61, -10.71, -13.17], ["Ru", 4.65, -10.73, -1.6], ["Ru", 6.2, -12.27, -5.69], ["Ru", 6.21, -12.31, -8.71], ["Ru", 7.9, -10.84, -7.34], ["Ru", 7.7, -10.71, -12.92], ["Ru", 7.74, -10.73, -1.54], ["Ru", -3.13, -9.23, -5.65], ["Ru", -3.23, -9.05, -8.74], ["Ru", -1.42, -7.61, -7.35], ["Ru", -1.48, -7.66, -12.96], ["Ru", -1.56, -7.66, -1.48], ["Ru", 0.04, -9.4, -11.28], ["Ru", 0.02, -9.21, -5.7], ["Ru", 1.56, -7.64, -12.96], ["Ru", 1.54, -7.64, -1.55], ["Ru", 3.11, -9.14, -5.69], ["Ru", 2.98, -9.01, -8.63], ["Ru", 4.81, -7.75, -7.4], ["Ru", 4.77, -7.83, -10.05], ["Ru", 4.6, -7.63, -13.12], ["Ru", 4.66, -7.66, -1.55], ["Ru", 6.24, -9.22, -5.71], ["Ru", 7.58, -7.65, -12.86], ["Ru", 7.7, -7.7, -1.43], ["Ru", 9.27, -9.19, -5.92], ["Ru", 9.19, -9.12, -8.87], ["Ru", 10.58, -7.42, -4.26], ["Ru", 10.79, -7.57, -1.12], ["Ru", -3.12, -6.19, -5.65], ["Ru", -1.74, -4.77, -7.37], ["Ru", -1.53, -4.45, -12.92], ["Ru", -1.55, -4.58, -1.44], ["Ru", -0.05, -6.11, -5.71], ["Ru", 0.09, -6.1, -8.87], ["Ru", 1.64, -4.59, -12.97], ["Ru", 1.53, -4.59, -1.59], ["Ru", 3.35, -6.17, -11.48], ["Ru", 3.07, -6.06, -5.62], ["Ru", 3.21, -6.16, -8.75], ["Ru", 4.54, -4.25, -10.27], ["Ru", 4.6, -4.57, -13.14], ["Ru", 4.64, -4.62, -1.61], ["Ru", 6.32, -6.17, -5.68], ["Ru", 6.21, -5.93, -8.74], ["Ru", 7.7, -4.56, -12.95], ["Ru", 7.75, -4.59, -1.57], ["Ru", 9.26, -6.12, -8.71], ["Ru", -0.07, -3.1, -5.74], ["Ru", 0.06, -3.11, -8.87], ["Ru", 1.52, -1.52, -13.03], ["Ru", 1.5, -1.54, -1.54], ["Ru", 3.12, -3.03, -0.04], ["Ru", 3.13, -3.07, -8.37], ["Ru", 6.13, -3.08, -5.75], ["Ru", -6.03, -12.3, -5.78], ["Ru", -6.14, -12.25, -8.79]]}, "notes_on_the_results": {"doubts": ["Above about 300 µΩ·cm, localisation and the functionals' too small gaps matter, so the true value may be far higher."]}, "run_times": ["relaxations with the learned potential PET-MAD, and not DFT, 4 runs (200 atoms): 22 to 44 s each on 4 vCPUs (AMD EPYC, Intel Xeon).", "PBEsol relaxation, in VASP, 4 runs (200 atoms): 386 to 3,469 s each on 32 vCPUs (AMD EPYC, Intel Xeon).", "r²SCAN single point with optical matrix elements, in VASP, 6 runs (200 atoms): 910 to 12,518 s each on 32 vCPUs (AMD EPYC, Intel Xeon).", "PBEsol single point with optical matrix elements, in VASP, 6 runs (200 atoms): 976 to 4,802 s each on 32 vCPUs (AMD EPYC, Intel Xeon).", "LDA single point with optical matrix elements, in VASP, 6 runs (200 atoms): 733 to 6,119 s each on 32 vCPUs (AMD EPYC, Intel Xeon)."]}